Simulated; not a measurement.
{"formula": "HfP", "space_group": "P6_3/mmc", "property": "electric field gradients and quadrupole couplings", "method": {"name": "r²SCAN", "program": "dft", "known_error": "In our tests on 74 crystals, 83 quadrupole couplings of various elements lay typically 10% from the measured ones, and within 25% four times in five, though small ones can be far off."}, "notes": ["The gradients are for atoms at rest. Vzz is the tensor's principal value of largest size. A coupling is the size of eQVzz/h, for the isotope's tabulated quadrupole moment Q (Stone, IAEA, INDC(NDS)-0833, 2021). A site's number counts its element's sites in the structure's order.", "Spin–orbit coupling is left out, which can move the gradients at and beside Hf. In our tests it moved some heavy elements' by next to nothing, and Bi's in Bi₂Se₃ by over half."], "caution": "Some of these results are doubtful; see the notes after them.", "values": {"sites": {"Hf": {"Vzz_1e21_V_per_m2": -8.25, "asymmetry": 0.0, "Vzz_axis": "along c", "isotope": "177Hf", "quadrupole_coupling_size_MHz": 672, "highest_NQR_line_MHz": 144}, "P1": {"Vzz_1e21_V_per_m2": 1.08, "asymmetry": 0.0}, "P2": {"Vzz_1e21_V_per_m2": -0.12, "asymmetry": 0.0}}}, "structure": {"cell": {"a": 3.665, "c": 12.349}, "sites": [["Hf", "4f", "1/3", "2/3", 0.6162], ["P", "2a", 0, 0, 0], ["P", "2c", "1/3", "2/3", 0.25]], "relaxed_in": "r²SCAN", "starting_structure": "a calculated one from the Materials Project"}, "ground_state": {"method": "r²SCAN", "program": "dft", "energy_above_hull_meV_per_atom": 0, "magnetic_order": "none"}, "notes_on_the_results": {"notes": ["At P1 and P2, a coarser mesh of k-points may change the gradient by up to a quarter, or by 0.04 × 10²¹ V/m² where it is small."]}, "run_times": {"this_property": ["r²SCAN single point with electric field gradients (8 atoms, 3,388 k-points): 12 s on 16 vCPUs (Intel Xeon).", "r²SCAN single point with electric field gradients (8 atoms, 1,734 k-points): 18 s on 4 vCPUs (AMD EPYC).", "Together these used 4.4 vCPU-minutes."]}}